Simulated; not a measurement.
{"formula": "Sc4MgAg", "space_group": "P4/mmm", "property": "magnetic ground state among collinear orders", "method": {"name": "r²SCAN", "program": "dft", "known_error": "On metals with no moment on V to Ni or in an f shell in our tests, it told rightly whether a magnet has a net moment or is an antiferromagnet in 4 of 7, gave moments to 7 of 18 that have no magnetic order, and made weak magnets' moments several times too large. Its competing phases and elements may have used any of our builds. Put on one zero, their energies agreed within 0.13 meV per atom in nine of ten, but about one magnetic run in fifty ended in another state."}, "notes": ["The moments are spins alone, and a site's is that within a sphere whose radius is about 0.4 of its atom's shortest bond.", "A label such as Sc1 counts that element's sites, in the structure's order.", "r²SCAN can give a metal moments that are too large, or that the real one lacks, and can choose the wrong order."], "caution": "Some of these results are doubtful; see the notes after them.", "values": {"magnetic_order": "ferromagnetic", "kind_of_order_is_decided_in_this_method": false, "net_moment_μB_per_formula_unit": 2.7, "magnetisation_T": 0.23, "site_moments_μB": {"Sc1": 0.39, "Sc2": 0.43, "Ag": 0.03}, "spin_polarisation_at_fermi_level_percent": -14, "list_of_orders": [{"order": "parallel spins", "energy_meV_per_magnetic_atom": 0}, {"order": "spins opposed in none of the Sc1–Sc2 pairs at 3.23 Å, none of the Sc1–Sc1 pairs at 3.50 Å and all of the Sc2–Sc2 pairs at 4.22 Å", "energy_meV_per_magnetic_atom": 6.1}, {"order": "spins opposed in none of the Sc1–Sc2 pairs at 3.23 Å, all of the Sc1–Sc1 pairs at 3.50 Å and none of the Sc2–Sc2 pairs at 4.22 Å", "energy_meV_per_magnetic_atom": 9.8}]}, "structure": {"cell": {"a": 3.367, "c": 12.098}, "sites": [["Sc", "2g", 0, 0, 0.3552], ["Sc", "2h", 0.5, 0.5, 0.1745], ["Mg", "1a", 0, 0, 0], ["Ag", "1d", 0.5, 0.5, 0.5]], "relaxed_in": "r²SCAN", "starting_structure": "a calculated one from the Alexandria database"}, "ground_state": {"method": "r²SCAN", "program": "dft", "energy_above_hull_meV_per_atom": 20}, "notes_on_the_results": {"notes": ["By their coarse meshes of k-points, the list's energies can be several meV off.", "The polarisation is averaged over about 0.1 eV, and is negative since it favours the minority spin.", "The magnetic order is undecided, since the lowest states are too close to rank with confidence. One of them has opposed spins and no net moment, and the values are for another.", "This is the lowest state found from 18 collinear starts. The list's distances and energies, per Sc, are from rougher runs with fewer k-points, on the structure relaxed from parallel spins. With the two compared states relaxed and with the full k-points, the best other state lies 3.7 meV per Sc higher. The list leaves out further states, from +11.9 up."]}}